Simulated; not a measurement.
{"formula": "NaAcRuH6", "space_group": "P3m1", "property": "spin–orbit splittings at the band edges", "method": {"name": "r²SCAN with spin–orbit coupling", "program": "dft", "known_error": "In our tests on 11 semiconductors with no atom heavier than tellurium, r²SCAN's split-off energies were typically 5% under the measured ones (in Carrier and Wei, arXiv:cond-mat/0403409), while its gaps are usually too narrow, and its spin splittings have had only one test against measurement (Sakano et al., arXiv:1205.3005)."}, "notes": ["The bands, and so the gap, were made self-consistent with spin–orbit coupling, with no atom moved.", "The remaining notes are on the crystal's structure and ground state.", "The gap in r²SCAN is typically 20 to 30% too narrow, by our tests."], "values": {"r²SCAN_gap_without_the_coupling_eV": 1.6, "r²SCAN_gap_with_the_coupling_eV": 1.57, "valence_top_at": "H", "conduction_bottom_at": "H", "valence_spin_splitting_meV": 14, "conduction_spin_splitting_meV": 42}, "structure": {"cell": {"a": 5.049, "c": 4.564}, "sites": [["Na", "1a", 0, 0, 0], ["Ac", "1b", "1/3", "2/3", 0.4866], ["Ru", "1c", "2/3", "1/3", 0.1815], ["H", "3d", 0.5028, 0.4972, 0.9699], ["H", "3d", 0.8252, 0.1748, 0.3979]], "relaxed_in": "r²SCAN", "starting_structure": "a calculated one from the Alexandria database"}, "ground_state": {"method": "r²SCAN", "program": "dft", "energy_above_hull_meV_per_atom": 0, "magnetic_order": "none"}, "notes_on_the_results": {"notes": ["Without the coupling, neither edge is a threefold level that lies clear of the other bands, so no split-off energy is given.", "Spins at the valence edge: the band's two branches lie 14 meV apart, with their spins along [0 0 1]. The edge is a valley away from the k-points at which time reversal makes them meet, so it has no linear coefficient.", "Spins at the conduction edge: the band's two branches lie 42 meV apart, with their spins along [0 0 1]. The edge is a valley away from the k-points at which time reversal makes them meet, so it has no linear coefficient."]}, "run_times": {"this_property": ["r²SCAN+SOC single point with band energies (9 atoms, 5×5×5 k-mesh, with a search for the band edges over many further k-points): 47 s on 16 vCPUs (Intel Xeon)."]}}